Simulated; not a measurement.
{"formula": "BaSnO3", "space_group": "Pm-3m", "property": "point defect", "of": {"defect": "interstitial Sn"}, "method": {"name": "DD-RSH-CAM supercell at one k-point, with the atoms relaxed from where r²SCAN left them after a search in PBEsol, and corrected for its size, with r²SCAN's changes of energy in a larger supercell of 130 atoms", "program": "VASP 6.6.1, with our DFT code for the band gap and the permittivities, and pydefect 0.10.1 for the correction", "known_error": "This sort of defect wasn't checked systematically, but donors' levels deeper than 0.1 eV were 0.4 eV from measured ones on average, and anion vacancies' 0.2 eV; those tests had no larger supercell and no relaxation in the hybrid."}, "notes": ["Each charge's spin was chosen in PBEsol, at a k-point that splits degenerate levels, so a higher one may be the true one. Only its likeliest places were calculated, so a lower one may have been missed. Only the nearest neighbours are listed, so longer bonds may be left out.", "The remaining notes are on the crystal's structure and ground state.", "The gap of an oxide of Zn, Cd, In or tetravalent Sn in r²SCAN is often half the real one."], "caution": "Some of these results are doubtful; see the notes after them.", "values": {"host_band_gap_eV": 3.7, "stable_charges": [4, 3, 2, 1, 0], "further_charges_may_be_stable": true, "transition_levels": [{"charges": "+4/+3", "above_valence_band_eV": 2.5, "below_conduction_band_eV": 1.2}, {"charges": "+3/+2", "above_valence_band_eV": 2.94, "below_conduction_band_eV": 0.76}, {"charges": "+2/+1", "above_valence_band_eV": 3.67, "below_conduction_band_eV": 0.03, "kind": "shallow donor"}, {"charges": "+1/0", "above_valence_band_eV": 3.7, "below_conduction_band_eV": 0.0, "kind": "shallow donor"}], "capture_of_a_carrier": {"charge_before": 3, "captures": "hole", "zero_phonon_line_eV": 2.5, "relaxation_energy_eV": 1.24, "mean_phonon_energy_meV": 56, "huang_rhys_factor": null, "classical_barrier_to_nonradiative_capture_eV": 0.32, "emission_peak_if_radiative_eV": 1.26, "emission_width_at_300_K_eV": 0.69}}, "structure": {"cell": {"a": 4.131}, "sites": [["Ba", "1a", 0, 0, 0], ["Sn", "1b", 0.5, 0.5, 0.5], ["O", "3c", 0, 0.5, 0.5]], "relaxed_in": "r²SCAN", "starting_structure": "a measured one from the Crystallography Open Database"}, "ground_state": {"method": "r²SCAN", "program": "our DFT code", "energy_above_hull_meV_per_atom": 0, "magnetic_order": "none"}, "notes_on_the_results": {"notes": ["Charges from +4 to 0 were calculated, in a supercell of 60 atoms whose images lie 10.1 Å apart. There, at one mean-value k-point, away from Γ, VASP relaxed 19 defect structures with PBEsol, and then, with r²SCAN, the best at each charge that the defect held. A relaxation stops, often at its first step in the second functional, once it is predicted to gain under 4 meV more in the first or 8 meV in the second, and that gain is counted. One that runs out of steps may have up to 50 meV left. The size correction (after Kumagai and Oba) uses a static permittivity of 18.3.", "VASP then relaxed the perfect cell and five of the defect's structures in DD-RSH-CAM, on the same lattice. The perfect cell's atoms hardly moved. The valence-band top is the perfect cell's highest level, moved by r²SCAN's step from its k-point to the true top, and the gap of 3.7 eV is DD-RSH-CAM's by our DFT code. These values leave out spin–orbit coupling, which hardly changes the ground state's gap. DD-RSH-CAM's share of exact exchange falls from 100% at short range to 23% at long range, which is the inverse of the crystal's electronic permittivity, and is half way between at 0.3 Å.", "With r²SCAN, VASP also relaxed the states that are stable or nearly so in a larger supercell, of 130 atoms whose images lie 13.1 Å apart, and corrected them likewise. That changed their energies by −0.16 eV at +4, −0.17 eV at +3 and −0.10 eV at +2. DD-RSH-CAM wasn't run in that cell, and its energies at those charges are given the same changes.", "As the Fermi level rises through the gap, the defect's charge goes from +4 to +3, then +2, then +1, then 0. (+4/+3) lies 2.50 eV above the valence-band top and 1.20 eV below the conduction-band bottom. (+3/+2) lies 2.94 eV above the valence-band top and 0.76 eV below the conduction-band bottom. (+2/+1) is shallow: no deeper state of its electron was found, and a hydrogen-like model with a calculated band mass of 0.2 free-electron masses binds it by roughly 0.033 eV. (+1/0) is shallow: no deeper state of its electron was found, and a hydrogen-like model with a calculated band mass of 0.2 free-electron masses binds it by under 0.01 eV. No negative state was found to be stable in the gap.", "Counting from the valence-band top, the study from r²SCAN's energies, in HSE06's gap of 2.5 eV, has (+4/+3) at 1.54 eV; (+3/+2) at 2.00 eV; (+2/+1) shallow, about 0.033 eV from the conduction-band bottom by a hydrogen-like model; (+1/0) shallow, under 0.01 eV from the conduction-band bottom by a hydrogen-like model. That puts (+4/+3) 0.98 eV and (+3/+2) 0.51 eV below HSE06's conduction-band bottom.", "At a charge of +2, it has 4 O at 2.13 Å, and one Ba atom has moved 1.2 Å away from it. At a charge of +3, with one unpaired electron and 44% of the atoms' spin on one Sn, it has 4 O at 2.03 Å, and one Ba atom has moved 1.0 Å away from it. At a charge of +4, it has 5 O at 1.95 to 2.10 Å, and one O atom has moved 1.0 Å towards it.", "In DD-RSH-CAM some of the charge is in a band at a charge of +1, so that state is left out.", "The defect's own relaxation in DD-RSH-CAM gained 0.11 eV at +4, 0.06 eV at +3, 0.05 eV at +2 and 0.12 eV at 0.", "At a charge of +3 the defect can capture a hole from the valence-band top, which frees 2.50 eV. The atoms then move, by 7.9 amu^½ Å in mass-weighted distance, and give 1.24 eV to phonons, so the emission peaks at 1.26 eV. Of that relaxation, 0.47 eV is the correction for the cell's size, mostly for the ions' polarisation beyond it. The motion and its forces are only those within the cell. By the forces that set off that motion, the phonons' mean energy is 56 meV, and so the Huang–Rhys factor is 22. That makes the band 0.62 eV wide at half its height in the cold, and 0.69 eV at 300 K. The two states' parabolas cross 0.32 eV up, which is the classical barrier to capture without light. Any error in DD-RSH-CAM's gap passes into these energies. Stiff modes rule the phonons' mean energy, and far softer ones the atoms' motion, so that Huang–Rhys factor can't be trusted. This hybrid's light wasn't checked against measurement.", "No run was made at a negative charge, since the search stops where PBEsol shows no level of the defect's own for more electrons, so such a state isn't ruled out. No search was made for a distortion that traps its electron on the host's atoms, and one so light is taken to stay free.", "These further numbers aren't settled. A state at a charge of +1 isn't counted, since some of the charge is in a band. If it is counted, then by DD-RSH-CAM's own states, at +4, +3, +2, +1 and 0, (+2/+1) lies 0.66 eV inside the conduction band. The energy of so spread an electron depends on the cell. At its one k-point, the perfect crystal's lowest empty level lies 1.36 eV above the conduction-band bottom, and the electron gains up to 0.43 eV by exchange with itself.", "A shallow level's depth isn't the hybrid's own, since the model takes its mass and permittivity from the study in r²SCAN. In our tests on nine oxides of Zn, Cd or main-group metals, DD-RSH-CAM's gap was always wider than the measured one, by 0.7 eV on average. So this gap may be too wide, and levels may lie nearer one edge or both than is given."]}, "run_times": {"this_property": ["Our DFT code, r²SCAN DFPT permittivity and Born charges with their ground state (5 atoms, 256 k-points, further k-points of its own for the field's response): 13 s on 4 vCPUs (AMD EPYC).", "Our DFT code, RPA@r²SCAN dielectric matrix at one q-point with its ground state (5 atoms, 2×2×2 k-mesh, 633 empty bands, 150 eV screening cutoff): 6 s on 4 vCPUs (AMD EPYC).", "Our DFT code, DD-RSH-CAM single point (5 atoms, 128 k-points): 9 s on 16 vCPUs (AMD EPYC).", "Our DFT code, r²SCAN single point (5 atoms, 128 k-points): 4 s on 4 vCPUs (AMD EPYC).", "Our DFT code, HSE06 single point (5 atoms, 128 k-points): 8 s on 16 vCPUs (AMD EPYC).", "Our DFT code, r²SCAN single point with band energies (5 atoms, 256 k-points, bands at 4 k-points): 4 s on 4 vCPUs (AMD EPYC).", "Our DFT code, r²SCAN DFPT Γ-point phonons, permittivity and Born charges with their ground state (5 atoms, 256 k-points, further k-points of its own for the field's response): 19 s on 4 vCPUs (AMD EPYC).", "pydefect, finite-size charge corrections, 26 runs: 2 to 4 s each on 4 vCPUs, summing to 68 s.", "Its runs, timed or not, include those on the perfect crystal, and the semilocal search for the defect's structures."]}}